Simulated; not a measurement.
{"formula": "Ac2RuO6H", "space_group": "P2_1/c", "property": "Mössbauer parameters", "of": {"nucleus": "99Ru"}, "method": {"name": "r²SCAN", "program": "dft", "known_error": "In our tests its isomer shifts missed 11 measured ones by 0.06 mm/s on average, of a range of 1.9."}, "notes": ["The parameters are for atoms at rest. Velocities are for the γ ray of 89.4 keV. The coupling is eQVzz, for the excited level's tabulated quadrupole moment Q of +231 mb (Stone, IAEA, INDC(NDS)-0833, 2021).", "The hyperfine field rests on the calculated magnetic order, leaves out its orbital and dipolar parts, which can be as large, and isn't given as a value. In our tests on two oxides, with parallel spins, it was 0.9 and 2.9 times the measured one.", "The isomer shift is against Ru metal, from the density at the nucleus by a straight line that is fitted to the measured shifts of 11 sites. Four of those are complex ions, which we calculated in salts of our own choice. We haven't compared this nucleus's calculated couplings with measured ones.", "The gradients are those of the magnetic state, whose order, uneven filling of the orbitals or slight distortion can give a site a gradient or an asymmetry that the structure's symmetry forbids.", "The gradient at Ru depends on how its open d shell is filled, which spin–orbit coupling, left out here, can change. In our tests on four salts of Fe with nearly degenerate d orbitals, the splittings were mostly 1.6 to 3 times too large.", "The remaining notes are on the crystal's structure and ground state.", "The magnetic orders were compared without spin–orbit coupling, which is strong on Ru, and can change which is lowest.", "r²SCAN can choose the wrong magnetic order, or give one to a crystal that really has none."], "caution": "The crystal's structure or ground state is in some doubt; see the notes after the results.", "values": {"sites": {"Ru": {"isomer_shift_mm_per_s": 0.03, "quadrupole_coupling_mm_per_s": -0.32, "Vzz_1e21_V_per_m2": -4.12, "asymmetry": 0.18, "Vzz_axis": "at 17° to its shortest bond (to O)", "contact_hyperfine_field_T": null}}}, "structure": {"cell": {"a": 4.946, "b": 8.796, "c": 7.274, "beta": 116.1}, "sites": [["Ac", "4e", 0.4171, 0.1912, 0.6142], ["Ru", "2a", 0, 0, 0], ["O", "4e", 0.1537, 0.7087, 0.533], ["O", "4e", 0.2758, 0.0672, 0.8867], ["O", "4e", 0.3071, 0.0594, 0.2739], ["H", "2b", 0.5, 0, 0]], "relaxed_in": "r²SCAN", "starting_structure": "a calculated one from the Alexandria database"}, "ground_state": {"method": "r²SCAN", "program": "dft", "energy_above_hull_meV_per_atom": 39, "magnetic_order": "antiferromagnetic"}, "notes_on_the_results": {"notes": ["At Ru the calculation gives a contact hyperfine field of size 47.3 T.", "By Löwdin's projections, Ru's d orbitals hold 5.97 electrons, and dxy + dx²−y² − (dxz + dyz)/2 − dz² is −0.04, with z along the axis of Vzz. These counts move charge from anions to cations, so they compare only between sites with like neighbours, and to about 0.03 electron. A positive imbalance makes Vzz more positive, but uneven p orbitals, which aren't counted, often outweigh it.", "The remaining notes are on the crystal's structure and ground state.", "Without a U, the gap in r²SCAN of a compound with moments on an open d shell can be several times too narrow."]}, "run_times": {"this_property": ["r²SCAN single point with electric field gradients (40 atoms, 72 k-points, spin-polarised): 49 s on 16 vCPUs (Intel Xeon).", "r²SCAN single point (40 atoms, 72 k-points, spin-polarised): 66 s on 16 vCPUs (Intel Xeon).", "Together these used 31 vCPU-minutes."]}}